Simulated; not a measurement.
{"formula": "VFeB", "space_group": "P-62m", "property": "surface energy and work function", "of": {"face": "(1 0 -1 0)", "terminations": ["Fe, with B at 0.42 Å beneath it as cut", "VFeB, with Fe at 1.25 Å beneath it as cut"]}, "method": {"name": "r²SCAN on a slab", "program": "dft", "known_error": "In our r²SCAN tests on four faces of Fe and Ni, work functions were 0.25 to 1.0 eV too low, and Fe's mean surface energy matched measurement; other magnets' are untested."}, "notes": ["The slab was started in the crystal's magnetic order, and no other was tried at the face.", "The surface stress is rough: in our test on one face of a metal, it went from 0.8 to 1.9 N/m with the mesh and the thickness.", "The moments are sizes, for each element's outermost atoms, however deep those lie. Each is within a sphere whose radius is about 0.4 of its atom's shortest bond, so a change in that bond at the face changes the value by that alone.", "The slab's two sides differ, so its energy and stress are their means, and any pair of numbers is in the order of the terminations.", "The slab is bare and stoichiometric. A learned potential (PET-OMat) chose its cut and starting positions, from which r²SCAN relaxed it, with its middle held. A reconstruction may have been missed, and no other thickness was tried.", "The remaining notes are on the crystal's structure and ground state.", "r²SCAN puts the magnetic metals Cr, Fe and Co too low in energy beside many of their compounds, so one that has been made can seem unstable, most of all where that element is among its competing phases.", "A non-collinear magnetic order, of which none was calculated, may be lower.", "r²SCAN can give a metal moments that are too large, or that the real one lacks, and can choose the wrong order."], "structure": {"cell": {"a": 5.758, "c": 2.974}, "sites": [["V", "3f", 0.4106, 0, 0], ["Fe", "3g", 0.7497, 0, 0.5], ["B", "1a", 0, 0, 0], ["B", "2d", "1/3", "2/3", 0.5]], "relaxed_in": "r²SCAN", "starting_structure": "a guess, made by putting other elements into another crystal's structure, and relaxing or resizing it with learned potentials", "slab": {"atoms": 36, "thickness_A": 19.9, "surface_cell": {"a": 2.97, "b": 5.76, "gamma": 90.0}}}, "values": {"mean_surface_energy_J_per_m2": 3.52, "work_function_eV": [4.34, 4.69], "mean_tensile_surface_stress_averaged_over_directions_N_per_m": 2.5, "outer_atoms_move_out_from_slab_middle_A": [{"Fe": 0.07}, {"B": -0.12, "Fe": 0.08, "V": -0.14}], "moment_within_spheres_of_topmost_atoms_μB": [{"Fe": 2.74}, {"Fe": 2.27}], "their_moment_within_spheres_in_the_crystal_μB": [{"Fe": 1.42}, {"Fe": 1.52}]}, "ground_state": {"method": "r²SCAN", "program": "dft", "energy_above_hull_meV_per_atom": 111, "magnetic_order": "antiferromagnetic"}, "notes_on_the_results": {"notes": ["The cut breaks 23.4 V–Fe (2.54 Å), 17.5 Fe–B (2.07 to 2.20 Å), 17.5 V–B (2.29 to 2.37 Å), 11.7 Fe–Fe (2.50 Å) and 11.7 V–V (3.01 to 3.02 Å) bonds per nm², for the two new faces together."]}, "run_times": {"this_property": ["The learned potential PET-OMat, first guess at the structure, which DFT may not use (18 atoms): 12 s on 4 vCPUs (Intel Xeon).", "The learned potential PET-OMat, screening and relaxations of candidate slabs, 4 runs: from 32 s (at most 96 atoms, 1 face) to 3.1 min (at most 96 atoms, 7 faces) on 16 vCPUs, summing to 8.4 min.", "r²SCAN relaxation in a fixed cell, 3 runs (spin-polarised, cell with vacuum, 6 steps): from 3.6 min (36 atoms, 91 k-points) to 6.8 min (90 atoms, 20 k-points) on 16 vCPUs (Intel Xeon), summing to 15 min.", "r²SCAN single point, 6 runs (spin-polarised): from 88 s (18 atoms, 1,330 k-points) to 11 min (72 atoms, 60 k-points, cell with vacuum) on 16 vCPUs, summing to 21 min.", "Together these used 12 vCPU-hours.", "These runs were for 3 cuts of its faces together."]}}